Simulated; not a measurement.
{"formula": "TlAg2CuF8", "space_group": "I-4", "property": "effective masses", "method": {"name": "r²SCAN without spin–orbit coupling or phonons, as the bare bands' conductivity masses, averaged over each edge's carriers at 300 K", "program": "The DFT code and BoltzTraP2 26.3.1"}, "notes": ["A carrier's mass is the harmonic mean over directions.", "The distance to the next band is the least at one k-point, among the states within 0.1 eV of the edge.", "A density-of-states mass is that of one band with both spins which would hold as many carriers.", "Spin–orbit coupling on its heavy atoms can change the masses markedly.", "The moments are held in their order, which a real crystal may have lost at 300 K. Another order, even of nearly the same energy, can halve or double a heavy mass.", "Values are capped at 50 mₑ. A heavier mass is only rough, and the interpolation's noise can make it far too light.", "Coordinates of k are in the reciprocal axes of the conventional cell.", "The remaining notes are on the crystal's structure and ground state.", "r²SCAN can choose the wrong magnetic order, or give one to a crystal that really has none."], "caution": "Some of these results are doubtful; see the notes after them.", "values": {"electron_mass_mₑ": 46, "electron_masses_by_direction_mₑ": {"in the ab plane": 34, "along c": "over 50"}, "electron_density_of_states_mass_mₑ": 20, "effective_density_of_conduction_states_at_300_K_per_cm3": 2.2e+21, "conduction_bottom_at": "zone-boundary point k = (0.5, 0.5, 0.5)", "distance_to_the_next_conduction_band_of_its_spin_eV": 1.03, "distance_to_the_conduction_bottom_of_the_other_spin_eV": 1.02, "hole_mass_mₑ": 5.7, "hole_masses_by_direction_mₑ": {"in the ab plane": 3.8, "along c": "over 50"}, "hole_density_of_states_mass_mₑ": 8.9, "effective_density_of_valence_states_at_300_K_per_cm3": 6.7e+20, "valence_top_at": "zone-boundary point k = (0.5, 0, 0.5)", "distance_to_the_next_valence_band_of_its_spin_eV": 0.13, "distance_to_the_valence_top_of_the_other_spin_eV": 0.08}, "structure": {"cell": {"a": 5.7, "c": 9.782}, "sites": [["Tl", "2a", 0, 0, 0], ["Ag", "2b", 0, 0, 0.5], ["Ag", "2c", 0, 0.5, 0.25], ["Cu", "2d", 0, 0.5, 0.75], ["F", "8g", 0.1113, 0.1991, 0.7985], ["F", "8g", 0.1765, 0.3333, 0.0506]], "relaxed_in": "r²SCAN", "starting_structure": "a calculated one from the Alexandria database"}, "ground_state": {"method": "r²SCAN", "program": "dft", "energy_above_hull_meV_per_atom": 72, "magnetic_order": "ferromagnetic"}, "notes_on_the_results": {"notes": ["Electrons, whose edge lies at the zone-boundary point k = (0.5, 0.5, 0.5): 34.0 mₑ in the ab plane and 170 along c, with a harmonic mean of 46.4. Their density-of-states mass, that of one band with both spins which would hold as many carriers as all their valleys do, is 19.8 mₑ. At the edge's own wavevector, the next band of its spin lies 1.55 eV higher. Among the states within 0.1 eV of the edge, that vertical distance falls to about 1.03 eV. The other spin's edge lies about 1.02 eV higher.", "Holes, whose edge lies at the zone-boundary point k = (0.5, 0, 0.5): 3.83 mₑ in the ab plane and 300 along c, with a harmonic mean of 5.71. Their density-of-states mass, that of one band with both spins which would hold as many carriers as all their valleys do, is 8.89 mₑ. At the edge's own wavevector, the next band of its spin lies 0.22 eV lower. Among the states within 0.1 eV of the edge, that vertical distance falls to about 0.13 eV. The other spin's edge lies about 0.08 eV lower.", "The gap of these bands, 0.24 eV, is well under HSE06's, 1.09, but HSE06 can overstate the gaps of such compounds, so either may be the nearer.", "The real crystal may be a metal, without these band edges.", "The remaining notes are on the crystal's structure and ground state.", "Without a U, the gap in r²SCAN of a compound with moments on an open d shell can be several times too narrow."], "on_the_method": {"known_error": "We have no test on magnets or on bands as narrow as its electrons' and holes', whose masses depend strongly on the functional, and whose real carriers often hop as small polarons."}}, "run_times": {"this_property": ["r²SCAN single point with band energies, 4 runs (12 atoms, 256 k-points, spin-polarised): from 24 s (bands at 48 k-points) to 82 s (bands at 320 k-points) on 16 vCPUs (Intel Xeon), summing to 3.2 min.", "BoltzTraP2, band interpolation and Boltzmann transport (12 atoms, 9 bands, 293 irreducible k-points): 7 s on 4 vCPUs (Intel Xeon).", "Together these used 52 vCPU-minutes."]}}